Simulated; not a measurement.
{"material": "amorphous SiO₂/largely crystalline HfO₂ with an oxide layer of 50% Dy and 50% Sn", "family": "dipole layers between amorphous silica and largely crystalline hafnia", "design": {"dopant": "Sn", "codopant": "Dy", "share": 50}, "added_cations_1e14_per_cm2": {"Dy": 3.63, "Sn": 3.63}, "method": "Learned potentials made this structure. NEP89 quenched the two films, and PET-MAD relaxed them, and then, with every mass set to 25 u, melted the middle of the stack at 5000 K, held it at 3200 K for 4.5 ps, cooled it to 1400 K in 9 ps and then to 100 K, and relaxed it. r²SCAN in our DFT code at 500 eV (PAW, Γ point, dipole correction) then relaxed it for up to 12 steps, towards 0.12 eV/Å. Atoms tagged 0 stayed where the potentials put them, and those tagged 2 moved as one body. The undoped stacks' and crystalline oxides' values were calculated beforehand in our DFT code, with the same PAW files. A threshold shift is the vacuum step of a blank, which is the same stack with a layer of HfO₂, less this stack's. The learned potential is poor for open 4f shells, so it melted Y in place of Dy, and only the DFT relaxation tells the two apart. There Dy is trivalent, with its 4f electrons held in the core, so their levels are left out of the gap.", "check_against_measurements": "This method missed its check: for six elements, differences between mean shifts were 0.32 V off, where 0.25 was allowed and predicting no change gives 0.44. That supports a large change's direction, and not its size. The other quantities are unchecked. Measured with Dy alone, in other stacks: about −0.25 V from a 1 nm cap, of which an unknown share reached the interface (Van Elshocht et al., Journal of Vacuum Science and Technology B 27, 209, 2009). No measured shift was compared for Sn.", "limits": "There is no silicon channel, gate metal or fixed charge, and the layer was put at the interface by hand. The potentials have no explicit long-range electrostatics. PET-MAD's energies favour large dipoles more than r²SCAN's do, so it probably exaggerates differences between layers. The slab's free faces can set its gap. The melt's height is fixed by an assumed volume for each oxide, which the added thickness mostly repeats.", "note": "This is one small glass. Its step scatters from glass to glass by 0.6 to 1.2 V, depending on the layer, so only the mean of many is a prediction. A state's shares are as our DFT code divides it among the atoms, and another division would give other shares.", "caution": "Some of these results are doubtful; see the notes after them.", "zero_of_the_shifts": "The blank only adds HfO₂ to HfO₂, which should shift nothing, yet its vacuum step lies 0.26 ± 0.05 V from that of the stack with no layer, for an unknown cause. So the zero of these shifts is unsure by about that much, and those from the blank were mostly more negative than the measured ones. This layer's mean shift is negative from the blank and positive from the stack with no layer, so the calculation doesn't show which way it moves a threshold.", "threshold_shift_of_all_cells_V": {"mean": -0.231, "standard_error": 0.069, "cells": 121, "mean_from_the_stack_with_no_layer": 0.03}, "r2SCAN": {"vacuum_step_hafnia_less_silica_eV": -0.538, "slab_gap_eV": 2.799, "highest_filled_state_shares": {"O": 0.95, "Si": 0.04, "Hf": 0.0, "Dy": 0.01, "Sn": 0.0}, "lowest_empty_state_shares": {"O": 0.58, "Si": 0.05, "Hf": 0.01, "Dy": 0.03, "Sn": 0.33}, "threshold_shift_V": -1.106, "largest_force_left_eV_per_angstrom": 0.033, "dopants": {"Dy": {"effective_coordination_number": 5.22, "oxygen_bond_angstrom": 2.255, "share_of_its_oxygens_on_Si": 0.47, "share_of_its_oxygens_on_Hf": 0.37}, "Sn": {"effective_coordination_number": 4.84, "oxygen_bond_angstrom": 2.022, "share_of_its_oxygens_on_Si": 0.53, "share_of_its_oxygens_on_Hf": 0.29}}, "Si_O_Si_bridges": 37, "oxygens_on_one_Si": 22, "O_O_bonds": 0}, "structure_from_the_learned_potentials": {"cell_angstrom": [10.5, 10.5, 30.0], "elements": "O O O O O O Si Si Si O O O Si O Si Si Si Si O O O O O Si O O O Si O O Si O O O Si O O O Si O O Si O O O O O Si Si O Si O O O O O Si O O Si O Si O Si Si Si O O Si O O O O Hf Hf O Hf Hf O O Hf O O O Hf O O O O O O O Hf O Hf O O O O O Hf Hf O O O Hf Hf Hf O Hf O Hf O O O Hf O Hf O O O O O Hf O O O O O Hf O O Hf O Hf O O O Hf O O Hf Hf O O O O O Dy O O Sn Sn Dy Sn O Sn O O O O Dy O Dy O O", "tags": "1100110000001101000110000111010110110110110000010000101110000101010101111222211212222121212221212122212221121111211212122121111222121111111122121111111111111111111111", "positions_angstrom": [[10.024, 4.868, 12.888], [3.597, 5.685, 10.961], [2.245, 6.961, 6.231], [9.739, 0.756, 5.445], [3.785, 0.629, 9.835], [5.98, 10.206, 10.899], [4.377, 3.445, 7.013], [8.325, 4.834, 6.793], [2.793, 5.748, 7.16], [3.972, 4.904, 6.38], [1.731, 2.239, 9.083], [9.006, 8.667, 5.772], [6.277, 9.817, 16.971], [9.013, 7.01, 17.471], [6.05, 4.673, 9.021], [7.042, 0.276, 11.981], [5.438, 9.182, 6.849], [8.047, 7.608, 6.57], [8.058, 1.578, 7.216], [7.399, 9.633, 15.88], [3.729, 8.237, 10.376], [2.16, 9.079, 7.982], [0.265, 2.458, 7.021], [9.608, 6.411, 8.804], [4.755, 3.789, 8.573], [6.874, 3.843, 10.108], [0.562, 9.445, 12.607], [3.696, 8.104, 17.422], [3.973, 8.956, 6.174], [9.381, 3.384, 10.86], [6.451, 1.424, 7.093], [7.779, 1.485, 11.075], [2.662, 4.858, 13.169], [10.213, 9.863, 7.652], [10.196, 4.77, 11.269], [3.317, 3.08, 11.096], [1.187, 9.284, 5.574], [5.633, 6.165, 9.56], [2.503, 1.822, 14.844], [9.506, 5.06, 7.906], [9.533, 5.975, 10.373], [2.719, 4.535, 11.631], [5.422, 9.258, 8.492], [1.712, 4.614, 7.631], [3.032, 2.526, 6.899], [6.487, 8.022, 6.443], [5.645, 2.652, 6.381], [4.098, 6.729, 9.872], [9.346, 2.083, 6.355], [3.34, 6.514, 8.472], [2.411, 8.58, 6.446], [6.914, 4.845, 7.64], [6.459, 0.794, 13.385], [8.411, 7.38, 8.178], [0.695, 9.503, 10.093], [8.318, 9.88, 12.392], [2.724, 1.798, 10.324], [0.404, 7.352, 8.575], [8.251, 6.157, 5.856], [1.647, 2.975, 7.654], [6.047, 0.08, 6.29], [7.78, 6.218, 18.132], [5.942, 1.275, 8.626], [7.788, 3.116, 11.174], [10.173, 9.781, 6.031], [5.279, 0.054, 9.478], [8.738, 3.546, 5.871], [3.682, 6.504, 17.172], [0.667, 8.96, 8.596], [7.387, 3.595, 12.669], [2.303, 8.674, 16.747], [5.018, 8.809, 16.815], [1.902, 4.305, 20.845], [1.985, 4.361, 23.023], [8.982, 4.355, 23.029], [0.233, 0.22, 22.731], [0.238, 6.944, 24.124], [0.282, 7.624, 16.885], [5.309, 9.626, 20.893], [7.236, 5.47, 22.744], [9.169, 0.106, 18.858], [7.236, 0.221, 22.738], [5.487, 5.801, 24.555], [0.217, 2.941, 22.54], [3.734, 1.692, 24.124], [8.677, 9.617, 20.613], [1.983, 0.552, 24.541], [9.635, 1.641, 13.343], [5.482, 2.989, 24.509], [3.713, 5.696, 19.789], [1.993, 8.244, 24.487], [3.752, 8.194, 22.536], [0.229, 1.693, 24.123], [2.168, 9.36, 20.937], [3.743, 6.947, 24.124], [10.494, 9.358, 15.608], [8.988, 8.242, 24.501], [0.85, 7.15, 14.874], [1.989, 5.805, 24.547], [1.976, 2.991, 24.49], [5.488, 9.606, 23.02], [3.475, 0.186, 20.234], [8.984, 0.546, 24.549], [3.737, 0.221, 22.729], [5.493, 8.243, 24.499], [7.327, 3.429, 20.051], [4.25, 2.006, 17.727], [5.488, 4.356, 23.032], [5.794, 3.637, 18.54], [1.803, 5.17, 18.689], [2.396, 1.852, 20.609], [3.833, 3.532, 20.396], [5.479, 0.546, 24.547], [8.076, 1.925, 18.951], [5.598, 0.836, 16.657], [7.232, 1.693, 24.131], [9.988, 1.112, 16.987], [8.984, 9.606, 23.022], [1.331, 6.929, 19.493], [8.991, 5.799, 24.553], [3.742, 2.942, 22.543], [3.118, 8.733, 13.099], [3.74, 5.468, 22.739], [5.001, 4.964, 17.347], [3.266, 3.724, 18.316], [5.63, 4.157, 21.005], [7.715, 2.323, 15.306], [8.975, 2.99, 24.507], [7.23, 2.939, 22.546], [1.986, 9.61, 23.016], [0.052, 1.018, 19.781], [0.234, 5.467, 22.738], [6.983, 8.705, 20.312], [9.096, 3.82, 20.918], [0.452, 2.774, 20.499], [0.122, 9.327, 18.132], [3.956, 1.788, 14.129], [7.0, 9.737, 18.462], [2.92, 7.435, 20.507], [7.155, 6.968, 19.44], [0.232, 8.192, 22.538], [7.24, 6.946, 24.131], [1.308, 0.153, 16.995], [7.242, 8.191, 22.541], [1.882, 0.889, 11.389], [4.941, 3.423, 16.069], [1.237, 4.596, 10.894], [8.186, 4.709, 18.616], [8.836, 0.047, 14.682], [2.992, 0.381, 18.291], [6.595, 6.025, 17.035], [5.778, 1.98, 14.848], [1.514, 8.886, 14.245], [10.081, 0.561, 11.524], [8.932, 3.39, 13.922], [0.406, 3.69, 18.689], [2.356, 9.325, 11.372], [4.762, 1.738, 19.701], [3.787, 8.424, 19.031], [1.085, 5.735, 16.948], [1.391, 2.825, 14.38], [9.22, 3.176, 17.309], [1.933, 0.259, 14.965], [1.17, 4.988, 14.677], [9.634, 4.285, 15.495], [2.576, 1.946, 16.498]]}, "structure_after_r2SCAN": {"cell_angstrom": [10.5, 10.5, 30.0], "elements": "O O O O O O Si Si Si O O O Si O Si Si Si Si O O O O O Si O O O Si O O Si O O O Si O O O Si O O Si O O O O O Si Si O Si O O O O O Si O O Si O Si O Si Si Si O O Si O O O O Hf Hf O Hf Hf O O Hf O O O Hf O O O O O O O Hf O Hf O O O O O Hf Hf O O O Hf Hf Hf O Hf O Hf O O O Hf O Hf O O O O O Hf O O O O O Hf O O Hf O Hf O O O Hf O O Hf Hf O O O O O Dy O O Sn Sn Dy Sn O Sn O O O O Dy O Dy O O", "tags": "1100110000001101000110000111010110110110110000010000101110000101010101111222211212222121212221212122212221121111211212122121111222121111111122121111111111111111111111", "positions_angstrom": [[9.972, 4.79, 12.876], [3.592, 5.614, 10.932], [2.245, 6.961, 6.231], [9.739, 0.756, 5.445], [3.783, 0.644, 9.804], [5.956, 10.183, 10.887], [4.377, 3.445, 7.013], [8.325, 4.834, 6.793], [2.793, 5.748, 7.16], [3.972, 4.904, 6.38], [1.731, 2.239, 9.083], [9.006, 8.667, 5.772], [6.197, 9.75, 16.981], [8.978, 6.889, 17.511], [6.05, 4.673, 9.021], [7.029, 0.224, 11.973], [5.438, 9.182, 6.849], [8.047, 7.608, 6.57], [8.058, 1.578, 7.216], [7.317, 9.604, 15.881], [3.674, 8.198, 10.41], [2.16, 9.079, 7.982], [0.265, 2.458, 7.021], [9.608, 6.411, 8.804], [4.755, 3.789, 8.573], [6.866, 3.811, 10.086], [0.515, 9.368, 12.635], [3.651, 8.006, 17.423], [3.973, 8.956, 6.174], [9.367, 3.345, 10.82], [6.451, 1.424, 7.093], [7.77, 1.439, 11.068], [2.618, 4.866, 13.162], [10.213, 9.863, 7.652], [10.166, 4.73, 11.262], [3.269, 3.034, 11.14], [1.187, 9.284, 5.574], [5.627, 6.156, 9.571], [2.443, 1.698, 14.832], [9.506, 5.06, 7.906], [9.525, 5.958, 10.369], [2.684, 4.505, 11.636], [5.422, 9.258, 8.492], [1.712, 4.614, 7.631], [3.032, 2.526, 6.899], [6.487, 8.022, 6.443], [5.645, 2.652, 6.381], [4.082, 6.702, 9.887], [9.346, 2.083, 6.355], [3.34, 6.514, 8.472], [2.411, 8.58, 6.446], [6.914, 4.845, 7.64], [6.433, 0.728, 13.368], [8.411, 7.38, 8.178], [0.673, 9.466, 10.103], [8.304, 9.824, 12.369], [2.702, 1.765, 10.331], [0.404, 7.352, 8.575], [8.251, 6.157, 5.856], [1.647, 2.975, 7.654], [6.047, 0.08, 6.29], [7.695, 6.128, 18.114], [5.942, 1.275, 8.626], [7.779, 3.072, 11.148], [10.173, 9.781, 6.031], [5.266, 0.058, 9.47], [8.738, 3.546, 5.871], [3.68, 6.409, 17.181], [0.667, 8.96, 8.596], [7.368, 3.553, 12.632], [2.269, 8.599, 16.751], [4.963, 8.723, 16.815], [1.624, 4.22, 20.844], [1.766, 4.263, 23.021], [8.764, 4.257, 23.028], [0.015, 0.122, 22.73], [0.02, 6.847, 24.123], [0.286, 7.489, 17.017], [5.14, 9.582, 20.892], [7.018, 5.372, 22.743], [9.045, -0.012, 18.891], [7.018, 0.123, 22.737], [5.269, 5.703, 24.554], [-0.001, 2.844, 22.539], [3.516, 1.594, 24.122], [8.485, 9.497, 20.63], [1.765, 0.454, 24.54], [9.588, 1.567, 13.368], [5.263, 2.891, 24.507], [3.368, 5.637, 19.916], [1.775, 8.147, 24.486], [3.534, 8.096, 22.534], [0.011, 1.595, 24.122], [1.976, 9.329, 20.91], [3.524, 6.849, 24.122], [10.429, 9.23, 15.681], [8.77, 8.144, 24.5], [0.828, 7.049, 14.944], [1.77, 5.707, 24.546], [1.758, 2.894, 24.489], [5.27, 9.509, 23.018], [3.322, 0.164, 20.277], [8.766, 0.449, 24.547], [3.519, 0.123, 22.728], [5.274, 8.145, 24.497], [7.121, 3.319, 20.009], [4.143, 1.939, 17.739], [5.269, 4.258, 23.03], [5.763, 3.483, 18.344], [1.648, 5.015, 18.662], [2.199, 1.807, 20.589], [3.588, 3.47, 20.456], [5.261, 0.448, 24.545], [7.952, 1.818, 18.956], [5.504, 0.764, 16.68], [7.014, 1.595, 24.13], [9.876, 1.022, 16.99], [8.765, 9.508, 23.02], [1.163, 6.943, 19.127], [8.773, 5.701, 24.551], [3.524, 2.844, 22.541], [3.046, 8.666, 13.142], [3.522, 5.371, 22.738], [4.978, 4.845, 17.183], [3.216, 3.699, 18.308], [5.422, 4.085, 20.952], [7.633, 2.236, 15.298], [8.757, 2.892, 24.505], [7.012, 2.842, 22.544], [1.768, 9.513, 23.014], [-0.141, 0.894, 19.889], [0.016, 5.37, 22.737], [6.792, 8.603, 20.322], [8.873, 3.718, 20.914], [0.198, 2.694, 20.501], [0.047, 9.274, 18.176], [3.899, 1.523, 14.142], [6.879, 9.662, 18.477], [2.62, 7.421, 20.414], [6.992, 6.909, 19.364], [0.014, 8.094, 22.537], [7.022, 6.849, 24.129], [1.202, 0.066, 17.012], [7.024, 8.093, 22.539], [1.873, 0.823, 11.381], [4.808, 3.337, 15.914], [1.209, 4.578, 10.887], [8.062, 4.628, 18.646], [8.83, -0.049, 14.726], [2.889, 0.326, 18.323], [6.582, 5.902, 16.942], [5.704, 1.835, 14.853], [1.441, 8.778, 14.302], [10.044, 0.506, 11.555], [8.854, 3.304, 13.923], [0.242, 3.552, 18.656], [2.297, 9.267, 11.428], [4.607, 1.736, 19.734], [3.68, 8.321, 19.037], [1.038, 5.535, 16.89], [1.411, 2.743, 14.293], [9.043, 3.067, 17.299], [1.781, 0.176, 14.969], [1.091, 4.889, 14.667], [9.568, 4.173, 15.487], [2.496, 1.855, 16.484]]}, "notes_on_the_results": {"known_limit": "Where our DFT code holds a lanthanide's 4f shell in the core, it uses pslibrary's PAW files with an added f projector. That projector was set by agreement with VASP, so a repeat in VASP isn't wholly independent. "}, "run_times": ["melt and quench of 2 cells with the learned potential PET-MAD, 64 runs (166 atoms): 2,540 to 7,335 s each on 4 vCPUs (AMD EPYC, Intel Xeon).", "r²SCAN relaxation in our DFT code, 127 runs (166 atoms): 110 to 2,167 s each on 16 vCPUs (AMD EPYC, Intel Xeon).", "HSE06 single point in our DFT code, 3 runs (166 atoms): 571 to 743 s each on 16 vCPUs (AMD EPYC)."]}